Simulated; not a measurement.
{"formula": "Na3MnH7", "space_group": "Fmm2", "property": "relaxed structure and formation energy", "method": {"name": "r²SCAN", "program": "dft", "known_error": "On compounds other than oxides and halides in our tests, it missed measured formation enthalpies by 0.06 eV per atom and volumes by 1.6% on average. Its competing phases and elements may have used any of our builds. Put on one zero, their energies agreed within 0.13 meV per atom in nine of ten, but about one magnetic run in fifty ended in another state."}, "notes": ["A learned potential took the relaxation's first steps, and DFT finished it. No distortion of lower symmetry was looked for, except any that an order of spins or orbitals brings, so the crystal may be unstable against one.", "The hull is built from a list of measured and predicted phases of these elements, in the same method. Most of those were relaxed by a learned potential and then loosely by DFT, which in a few left the potential's cell as it was.", "In our tests the cohesive energies of 22 transition metals missed by 0.4 eV per atom on average, and a compound carries its elements' errors in proportion.", "The formation energy leaves out zero-point energy, which matters with so much hydrogen.", "A label such as Na1 counts that element's sites, in the structure's order.", "The formation energy is relative to bcc Na, antiferromagnetic δ-Mn (lower in r²SCAN than its usual form) and H₂ molecules.", "Its gap is called direct or indirect in the zone of the magnetic cell, which is twice as large as the crystal's primitive cell and folds its bands.", "r²SCAN can choose the wrong magnetic order, or give one to a crystal that really has none."], "caution": "Some of these results are doubtful; see the notes after them.", "values": {"formation_energy_eV_per_atom": -0.177, "energy_above_hull_meV_per_atom": 22, "cohesive_energy_eV_per_atom": 2.25, "band_gap_eV": 0.73, "gap_is_direct": true, "least_direct_gap_eV": 0.73, "density_g_per_cm3": 2.06, "volume_Å3_per_atom": 9.59, "magnetic_order": "antiferromagnetic", "kind_of_order_is_decided_in_this_method": true, "net_moment_μB_per_formula_unit": 0.0, "dimensions_of_bonding": 3, "is_polar": true, "nearest_neighbours_Å": {"Mn–H": 1.56, "Na–H": 2.2}, "neighbours": {"Na1": "7 H (3 at 2.20, 2 at 2.28 and 2 at 2.35 Å)", "Na2": "10 H at 2.21 to 2.72 Å", "Mn": "7 H at 1.56 to 1.66 Å [MnH₇ pentagonal bipyramid]", "H1 and H2": "1 Mn at 1.60 to 1.66 Å and 5 Na (1 at 2.20 and 4 at 2.58 to 2.72 Å)", "H3 and H4": "1 Mn at 1.56 to 1.58 Å and 3 Na at 2.21 to 2.45 Å"}, "shortest_distances_of_other_pairs_Å": {"Na–Na": 3.18, "Na–Mn": 3.21}, "lowest_mixture_of_other_formulas": [{"formula": "Na3MnH8", "space_group": "C2", "share_of_atoms": 0.727, "formation_energy_eV_per_atom": -0.178, "structure_is_by_analogy": true}, {"formula": "NaMnH3", "space_group": "R-3m", "share_of_atoms": 0.151, "formation_energy_eV_per_atom": -0.179, "structure_is_from": "Alexandria"}, {"formula": "NaH", "space_group": "Fm-3m", "share_of_atoms": 0.121, "formation_energy_eV_per_atom": -0.288, "structure_is_from": "the Materials Project"}], "energy_above_that_mixture_meV_per_atom": 15}, "structure": {"cell": {"a": 7.596, "b": 7.692, "c": 7.223}, "sites": [["Na", "4a", 0, 0, 0], ["Na", "8b", 0.25, 0.25, 0.233], ["Mn", "4a", 0, 0, 0.4735], ["H", "4a", 0, 0, 0.6956], ["H", "8c", 0, 0.2152, 0.4726], ["H", "8d", 0.1213, 0, 0.2994], ["H", "8d", 0.2013, 0, 0.5295]], "relaxed_in": "r²SCAN", "before_relaxation": {"source": "a calculated one from the Alexandria database", "space_group": "Fmm2", "cell": {"a": 7.515, "b": 7.714, "c": 7.27}, "sites": [["Na", "4a", 0, 0, 0], ["Na", "8b", 0.25, 0.25, 0.236], ["Mn", "4a", 0, 0, 0.4774], ["H", "4a", 0, 0, 0.6981], ["H", "8c", 0, 0.2148, 0.4772], ["H", "8d", 0.1194, 0, 0.3], ["H", "8d", 0.2041, 0, 0.5365]]}}, "notes_on_the_results": {"notes": ["Through its 7 H, Na1 shares faces with 4 Na, edges with 4 Na and 1 Mn, and corners with 5 Mn. Through its 10 H, Na2 shares faces with 6 Na and 2 Mn, edges with 4 Na and 2 Mn, and corners with 6 Na. Through its 7 H, Mn shares faces with 4 Na, edges with 5 Na, and corners with 5 Na.", "The crystal lies 22 meV per atom above another structure of this formula, one built by analogy with a form of Na₃RuH₇, in space group P4_2/mnm. That structure has a formation energy of −0.199 eV per atom and 10.2 Å³ per atom, and is listed with 44 atoms in its primitive cell. On its own mesh of k-points, that structure's gap is 0.9 eV in r²SCAN (a full calculation may find another magnetic order, and a gap that differs by about 1 eV).", "The relaxed crystal is itself among the listed phases, one from Alexandria.", "Without a U, the gap in r²SCAN of a compound with moments on an open d shell can be several times too narrow."]}, "run_times": {"relaxation_and_ground_state": ["The learned potential PET-OMat, first guess at the structure, which DFT may not use (11 atoms): 8 s on 4 vCPUs (AMD EPYC).", "r²SCAN single point, 12 runs: from 8 s (11 atoms, 6×6×6 k-mesh, light settings) to 23 s (11 atoms, 7×7×7 k-mesh, spin-polarised) on 4 vCPUs (Intel Xeon), summing to 3.6 min.", "r²SCAN single point, 8 runs (spin-polarised): from 9 s to 29 s (both of those: 22 atoms, 108 k-points, light settings) on 16 vCPUs (Intel Xeon), summing to 2.0 min.", "r²SCAN relaxation (11 atoms, 6×6×6 k-mesh, spin-polarised, 6 steps): 12 s on 16 vCPUs (Intel Xeon).", "r²SCAN single point with band energies, 2 runs (22 atoms, 192 k-points, spin-polarised): 30 s (bands at 110 k-points) and 65 s (bands at 16 k-points) on 16 vCPUs (Intel Xeon).", "Together these used 76 vCPU-minutes."]}}